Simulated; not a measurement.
{"series": "surface segregation, as the face changes (dopant: Zn; its sublattice: cation sites; crystal: InN; cover: none)", "what_changes": "the face", "about": "These values are gathered from the members' own records, and the series may have further members that aren't given here. A pair of members is compared in the methods that have both. The methods disagree on it if two put it in opposite orders, each by more than any stated margin, and it's otherwise too close to tell if one is within that margin. Signs are counted likewise. A percentage is null where the mean size is within the margin. Agreement between methods doesn't show that they're right.", "quantities": [{"quantity": "the segregation energy from a deep layer to the lowest site in the outermost layer of the atoms that it replaces, with any cover left in place, in eV", "methods_and_checks": ["Plane-wave PAW DFT on slabs in the DFT code, with no zero-point terms. The structures were relaxed with r²SCAN+rVV10, and any other method is a single point on those. This sort of step missed our check against measurements. Against 6 measured segregation enthalpies on Si(001) and Ge(001), r²SCAN+rVV10 was off by 0.29 eV on average (53% of their mean size), and too low in 4. On the same structures the error was 0.30 eV (53%) in HSE06-D3(BJ), 0.26 eV (47%) in rev-vdW-DF2, 0.28 eV (51%) in RPBE. Of 9 differences over 0.3 eV between those cases, r²SCAN+rVV10 had the right sign in 8, and was off by 0.39 eV (72%) on average. The references are all one laboratory's, from growth that may not have reached equilibrium, and no compound was checked. RPBE has no dispersion term, so can put a state that dispersion binds, as it does a large adsorbed molecule, far too high. The methods' agreement is therefore also counted without it. "], "members": [{"member": "(0001)-2×2 with metal adatoms", "note": "Its own record lists a doubt. Its deep reference's carrier lies at the surface, so the value depends on that depth.", "r²SCAN+rVV10": -0.1, "HSE06-D3(BJ)": -0.14, "rev-vdW-DF2": -0.16, "RPBE": -0.21}, {"member": "(10-10)", "note": "Its own record lists a doubt.", "r²SCAN+rVV10": -1.23, "HSE06-D3(BJ)": -1.67, "rev-vdW-DF2": -0.89, "RPBE": -0.98}], "agreement": {"margin": 0.03, "all methods but RPBE": {"on_each_member's_sign": {"agree": 2, "disagree": 0}, "on_each_pair's_order": {"agree": 1, "disagree": 0}}, "all methods": {"on_each_member's_sign": {"agree": 2, "disagree": 0}, "on_each_pair's_order": {"agree": 1, "disagree": 0}}, "HSE06-D3(BJ) against r²SCAN+rVV10": {"on_each_member's_sign": {"agree": 2, "disagree": 0}, "on_each_pair's_order": {"agree": 1, "disagree": 0}, "mean_difference": -0.24, "mean_absolute_difference_as_percent_of_the_mean_size": 36.1, "mean_absolute_difference_in_changes_between_members_as_percent_of_their_mean_size": 35.4}, "rev-vdW-DF2 against r²SCAN+rVV10": {"on_each_member's_sign": {"agree": 2, "disagree": 0}, "on_each_pair's_order": {"agree": 1, "disagree": 0}, "mean_difference": 0.14, "mean_absolute_difference_as_percent_of_the_mean_size": 30.1, "mean_absolute_difference_in_changes_between_members_as_percent_of_their_mean_size": 35.4}, "RPBE against r²SCAN+rVV10": {"on_each_member's_sign": {"agree": 2, "disagree": 0}, "on_each_pair's_order": {"agree": 1, "disagree": 0}, "mean_difference": 0.07, "mean_absolute_difference_as_percent_of_the_mean_size": 27.1, "mean_absolute_difference_in_changes_between_members_as_percent_of_their_mean_size": 31.9}}}, {"quantity": "the segregation energy from a deep layer to the lowest site in the second outermost layer of the atoms that it replaces, with any cover left in place, in eV", "methods_and_checks": ["Plane-wave PAW DFT on slabs in the DFT code, with no zero-point terms. The structures were relaxed with r²SCAN+rVV10, and any other method is a single point on those. This sort of step missed our check against measurements. Against 6 measured segregation enthalpies on Si(001) and Ge(001), r²SCAN+rVV10 was off by 0.29 eV on average (53% of their mean size), and too low in 4. On the same structures the error was 0.30 eV (53%) in HSE06-D3(BJ), 0.26 eV (47%) in rev-vdW-DF2, 0.28 eV (51%) in RPBE. Of 9 differences over 0.3 eV between those cases, r²SCAN+rVV10 had the right sign in 8, and was off by 0.39 eV (72%) on average. The references are all one laboratory's, from growth that may not have reached equilibrium, and no compound was checked. RPBE has no dispersion term, so can put a state that dispersion binds, as it does a large adsorbed molecule, far too high. The methods' agreement is therefore also counted without it. "], "members": [{"member": "(0001)-2×2 with metal adatoms", "note": "Its own record lists a doubt. Its deep reference's carrier lies at the surface, so the value depends on that depth.", "r²SCAN+rVV10": -0.83, "HSE06-D3(BJ)": -0.96, "rev-vdW-DF2": -0.97, "RPBE": -1.01}, {"member": "(10-10)", "note": "Its own record lists a doubt.", "r²SCAN+rVV10": -0.25, "HSE06-D3(BJ)": -0.57, "rev-vdW-DF2": -0.08, "RPBE": -0.13}], "agreement": {"margin": 0.03, "all methods but RPBE": {"on_each_member's_sign": {"agree": 2, "disagree": 0}, "on_each_pair's_order": {"agree": 1, "disagree": 0}}, "all methods": {"on_each_member's_sign": {"agree": 2, "disagree": 0}, "on_each_pair's_order": {"agree": 1, "disagree": 0}}, "HSE06-D3(BJ) against r²SCAN+rVV10": {"on_each_member's_sign": {"agree": 2, "disagree": 0}, "on_each_pair's_order": {"agree": 1, "disagree": 0}, "mean_difference": -0.225, "mean_absolute_difference_as_percent_of_the_mean_size": 41.7, "mean_absolute_difference_in_changes_between_members_as_percent_of_their_mean_size": 32.8}, "rev-vdW-DF2 against r²SCAN+rVV10": {"on_each_member's_sign": {"agree": 2, "disagree": 0}, "on_each_pair's_order": {"agree": 1, "disagree": 0}, "mean_difference": 0.015, "mean_absolute_difference_as_percent_of_the_mean_size": 28.7, "mean_absolute_difference_in_changes_between_members_as_percent_of_their_mean_size": 53.4}, "RPBE against r²SCAN+rVV10": {"on_each_member's_sign": {"agree": 2, "disagree": 0}, "on_each_pair's_order": {"agree": 1, "disagree": 0}, "mean_difference": -0.03, "mean_absolute_difference_as_percent_of_the_mean_size": 27.8, "mean_absolute_difference_in_changes_between_members_as_percent_of_their_mean_size": 51.7}}}]}